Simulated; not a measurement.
{"formula": "Mg2PtAg", "space_group": "P4/mmm", "property": "electric field gradients and quadrupole couplings", "method": {"name": "r²SCAN", "program": "dft", "known_error": "These runs use's own PAW data, which differ from the ground state's."}, "notes": ["The gradients are for atoms at rest. Vzz is the tensor's principal value of largest size. A coupling is the size of eQVzz/h, for the isotope's tabulated quadrupole moment Q (Stone, IAEA, INDC(NDS)-0833, 2021).", "Spin–orbit coupling is left out, which can move the gradients at and beside Pt. In our tests it moved some heavy elements' by next to nothing, and Bi's in Bi₂Se₃ by over half.", "We haven't compared a gradient at Pt with measurement, so the known error doesn't cover it."], "caution": "Some of these results are doubtful; see the notes after them.", "structure": {"cell": {"a": 3.11, "c": 6.938}, "sites": [["Mg", "2g", 0, 0, 0.23], ["Pt", "1c", 0.5, 0.5, 0], ["Ag", "1d", 0.5, 0.5, 0.5]], "relaxed_in": "r²SCAN", "starting_structure": "a calculated one from the Open Quantum Materials Database"}, "values": {"sites": {"Mg": {"Vzz_1e21_V_per_m2": 0.03}, "Pt": {"Vzz_1e21_V_per_m2": 7.62, "asymmetry": 0.0, "Vzz_axis": "along c"}, "Ag": {"Vzz_1e21_V_per_m2": 2.04, "asymmetry": 0.0}}}, "ground_state": {"method": "r²SCAN", "program": "dft", "energy_above_hull_meV_per_atom": 26, "magnetic_order": "none"}, "notes_on_the_results": {"notes": ["By Löwdin's projections in the DFT code, Pt's d orbitals hold 9.45 electrons, and dxy + dx²−y² − (dxz + dyz)/2 − dz² is −0.07, with z along the axis of Vzz. These counts move charge from anions to cations, so they compare only between sites with like neighbours, and to about 0.03 electron. A positive imbalance makes Vzz more positive, but uneven p orbitals, which aren't counted, often outweigh it.", "The gradient at Pt is what is left of large parts that cancel.", "At Mg and Ag, a coarser mesh of k-points may change the gradient by up to a quarter, or by 0.04 × 10²¹ V/m² where it is small.", "At Mg the asymmetry comes out as 0.00, and 25Mg's coupling and highest NQR line as 0.168 and 0.05 MHz. Only Vzz is given as a value, and it shows only that the gradient is near zero, since in a metal so small a one may be mostly the k-mesh's noise.", "The remaining notes are on the crystal's structure and ground state.", "The crystal lies 26 meV per atom above another structure of this formula, one from the Materials Project in space group Fm-3m."]}, "run_times": {"this_property": ["r²SCAN single point with electric field gradients (4 atoms, 14,872 k-points): 63 s on 4 vCPUs (Intel Xeon).", "r²SCAN single point with electric field gradients on a coarser k-mesh as a check (4 atoms, 5,776 k-points): 62 s on 4 vCPUs (Intel Xeon).", "r²SCAN single point (4 atoms, 3,072 k-points): 15 s on 4 vCPUs (AMD EPYC).", "Together these used 9.3 vCPU-minutes."]}}